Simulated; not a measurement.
{"formula": "SrNiPtGe2", "space_group": "I-4m2", "property": "orbital make-up of the electronic states", "method": {"name": "r²SCAN, with Löwdin's projections of the states", "program": "our DFT code", "known_error": "In our tests on 61 crystals, our DFT code and VASP agreed within 0.05 eV on a centre and 1 point on a share nine times in ten, but another choice of orbitals often changes a share by 10 to 60% of itself, and typically moves a centre by 0.1 eV, or by 0.3 for an early metal's d and 0.7 for a metal's p."}, "notes": ["Our DFT code projects the states on free atoms' orbitals, made orthogonal by Löwdin's method, and our own script averages over energy, so counts and shares are approximate.", "A shell's centre is the mean energy of the middle 80% of its filled states, over all its element's atoms, and its marks are the means around their 10% and 90% points. Its count includes its share of the bonds, so a formally empty shell has one too.", "Energies are from the Fermi level, and states are counted down to −12 eV, or −17 for Ge 4s and Ge 4p. A shell may have gaps between its marks, so its centre is a mean and needn't be a level. Weight in a distant band can pull a mark far out, and the centre too.", "Densities of states are of both spins, and are converged to about 5%, except beside narrow peaks and in dips. Those at the Fermi level are averaged over about 0.1 eV, so beside a steep edge they take in its tail.", "The rest of the states lies in shells that aren't named, such as most elements' outer s, or in no orbital, as between the atoms. Most metals' empty p shells aren't projected on, so their neighbours' counts and shares take in part of that weight.", "The empty d shell of Sr is projected on for the shares, and not for the counts.", "The d shell of Sr is wide enough to take in part of the neighbours' states, so its weight at the Fermi level can be too high.", "These states are calculated without spin–orbit coupling, which would split Pt 5d."], "values": {"filled_shells": {"Ni 3d": {"electrons_per_atom": 8.9, "centre_eV": -1.83, "lower_mark_eV": -2.9, "upper_mark_eV": -0.7}, "Pt 5d": {"electrons_per_atom": 9.1, "centre_eV": -3.99, "lower_mark_eV": -5.7, "upper_mark_eV": -1.8}, "Ge 4s": {"electrons_per_atom": 1.6, "centre_eV": -9.04, "lower_mark_eV": -10.6, "upper_mark_eV": -2.9}, "Ge 4p": {"electrons_per_atom": 3.2, "centre_eV": -3.44, "lower_mark_eV": -6.0, "upper_mark_eV": -0.7}}, "states_at_the_fermi_level_per_eV_per_atom": 0.59, "mean_states_per_eV_per_atom_in_ranges_from_the_fermi_level": {"−1.5 to 0 eV": 0.61, "−0.3 to 0 eV": 0.63, "0 to 0.3 eV": 0.55, "0 to 1.5 eV": 0.4}, "shares_at_the_fermi_level_percent": {"Ge 4p": 30, "Ni 3d": 30, "Pt 5d": 15, "Sr 4d": 14, "Ge 4s": 3, "the rest": 8}, "states_at_the_fermi_level_per_eV_per_atom_of_its_element": {"Sr 4d": 0.43, "Ni 3d": 0.88, "Pt 5d": 0.45, "Ge 4s": 0.052, "Ge 4p": 0.44}}, "structure": {"cell": {"a": 4.258, "c": 10.449}, "sites": [["Sr", "2a", 0, 0, 0], ["Ni", "2c", 0, 0.5, 0.25], ["Pt", "2d", 0, 0.5, 0.75], ["Ge", "4e", 0, 0, 0.3667]], "relaxed_in": "r²SCAN", "starting_structure": "a calculated one from the Alexandria database"}, "ground_state": {"method": "r²SCAN", "program": "our DFT code", "energy_above_hull_meV_per_atom": 52, "magnetic_order": "none"}, "notes_on_the_results": {"notes": ["Within 1.5 eV of the Fermi level the density of states, per eV and atom and averaged over about 0.1 eV, is highest (1.03) at the lower end of that range. Within 1.5 eV of the Fermi level it is lowest (0.25) at the upper end of that range."]}, "run_times": {"this_property": ["Our DFT code, r²SCAN single point with density of states, 2 runs (5 atoms, 9×9×9 k-mesh, 17×17×17 k-mesh for the density of states): 43 to 57 s each on 4 vCPUs (AMD EPYC).", "Of these, the runs added for the analysis of the shells (methods run: r²SCAN) used 2.9 vCPU-minutes.", "Of these, the runs added for the analysis of the Fermi level (methods run: r²SCAN) used 3.8 vCPU-minutes.", "A calculation may also rest on runs that weren't added for it."]}}